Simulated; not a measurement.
{"formula": "CdRhPuO6", "space_group": "P-31c", "property": "magnetic ground state among collinear orders", "method": {"name": "r²SCAN", "program": "dft", "known_error": "On compounds of Ce, Yb and the actinides in our tests, it told rightly whether a magnet has a net moment or is an antiferromagnet in 29 of 41, and gave moments to 30 of 43 that have no magnetic order."}, "notes": ["The moments are spins alone, and a site's is that within a sphere whose radius is about 0.4 of its atom's shortest bond.", "The values with spin–orbit coupling rest on a further run, with no atom moved and the spins started along c. All the others leave it out. A small change in an actinide's spin doesn't show that the coupling matters little.", "A partly filled 5f shell has several states in r²SCAN, and a calculation can end in one that is up to 0.1 eV per atom above the lowest, with another gap and another ranking of the magnetic orders.", "The moments on plutonium are the spins alone, without the orbital moment, which opposes the spin and is usually as large or larger. The real moments on plutonium, and their order, may be quite different, or they may vanish.", "r²SCAN puts the filled 5f levels of plutonium too high and the empty ones too low, so the real gap may be much wider than r²SCAN's, as it was by 1.5 to 2 eV in our tests of three dioxides.", "With spin–orbit coupling a gap in r²SCAN is usually too narrow, so it needn't be nearer the real one than the gap without."], "caution": "Some of these results are doubtful; see the notes after them.", "values": {"magnetic_order": "antiferromagnetic", "kind_of_order_is_decided_in_this_method": false, "net_moment_μB_per_formula_unit": 0.0, "site_moments_μB": {"Rh": [0.08, -0.08], "Pu": [1.36, -1.36], "O": [0.08, -0.08]}, "with_spin_orbit": {"sizes_of_spin_moments_μB": {"Pu": 1.2}}, "without_it_on_the_same_k_points": {"sizes_of_spin_moments_μB": {"Pu": 1.36}}, "list_of_orders": [{"order": "the ground state's order (spins opposed in none of the Pu–Pu pairs at 5.19 Å and all at 5.82 Å)", "energy_meV_per_magnetic_atom": -0.8}, {"order": "spins opposed in none of the Pu–Pu pairs at 5.19 Å and half at 5.82 Å", "energy_meV_per_magnetic_atom": -0.4}, {"order": "parallel spins", "energy_meV_per_magnetic_atom": 0}, {"order": "spins opposed in 2/3 of the Pu–Pu pairs at 5.19 Å and 2/3 at 5.82 Å", "energy_meV_per_magnetic_atom": 0.8}]}, "structure": {"cell": {"a": 5.188, "c": 9.977}, "sites": [["Cd", "2b", 0, 0, 0], ["Rh", "2c", "1/3", "2/3", 0.25], ["Pu", "2d", "2/3", "1/3", 0.25], ["O", "12i", 0.0025, 0.3524, 0.138]], "relaxed_in": "r²SCAN", "starting_structure": "a calculated one from the Alexandria database"}, "ground_state": {"method": "r²SCAN", "program": "dft", "energy_above_hull_meV_per_atom": 56}, "notes_on_the_results": {"notes": ["By their coarse meshes of k-points, the list's energies can be several meV off.", "The magnetic order is undecided, since the lowest states are too close to rank with confidence. One of them has a net moment of 1.0 μB per formula unit, and the values are for another. Spins are parallel out to 5.19 Å, and opposed in all of the Pu–Pu pairs at 5.82 Å and in all at 7.80 Å. The spins form alternating (001) layers, 5.0 Å apart.", "This is the lowest state found from seven collinear starts. The list's distances and energies, per Pu, are from rougher runs with fewer k-points, on the structure relaxed from parallel spins. With the full k-points, and relaxed only where that promised a gain, this state lies 0.8 meV per Pu below parallel spins. Relaxing this order promised next to no gain, so its structure is the one to which the parallel start relaxed. In the rougher runs, an opposed order at +1.1 meV per Pu has a gap in r²SCAN that is 0.07 eV wider than parallel spins'. The list leaves out further states, from +0.9 up."]}}